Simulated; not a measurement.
{"formula": "C7H5ClO3", "space_group": "P2_1/c", "property": "Bader charges", "method": {"name": "r²SCAN+rVV10, with Bader's analysis of the density", "program": "our DFT code", "known_error": "In our tests on over 100 crystals, our DFT code's and VASP's mean charges of an element differed by 0.01 e in the median, and by about 0.3 e at most, in perchlorates, where our DFT code's match a calculation with all the electrons."}, "notes": ["Sites are numbered by element in the order of the structure's list, and are given only where an element's atoms differ by 0.05 e or more.", "A Bader charge is not an oxidation state: in a salt it's usually smaller, and in an alloy it also counts how the atoms share the space.", "Our own script averages the atoms' charges, and gives any maximum of the density on a bond between two like atoms of a non-metal or metalloid to those atoms.", "The remaining notes are on the crystal's structure and ground state.", "In a crystal of molecules, the gap in r²SCAN+rVV10 was typically 35 to 45% narrower than by G₀W₀ in our tests."], "structure": {"cell": {"a": 3.639, "b": 14.451, "c": 12.592, "beta": 95.91}, "sites": [["C", "4e", 0.028, 0.2283, 0.0104], ["C", "4e", 0.0543, 0.2, 0.4365], ["C", "4e", 0.0864, 0.7141, 0.1714], ["C", "4e", 0.131, 0.6447, 0.5197], ["C", "4e", 0.2467, 0.7011, 0.7025], ["C", "4e", 0.2349, 0.1133, 0.4679], ["C", "4e", 0.2644, 0.6325, 0.6267], ["H", "4e", 0.0604, 0.0956, 0.2879], ["H", "4e", 0.1366, 0.2388, 0.0928], ["H", "4e", 0.1507, 0.5896, 0.4625], ["H", "4e", 0.3518, 0.69, 0.7851], ["H", "4e", 0.4942, 0.0442, 0.5801], ["O", "4e", 0.0692, 0.6494, 0.2468], ["O", "4e", 0.2679, 0.0497, 0.4022], ["O", "4e", 0.3634, 0.1052, 0.5688], ["Cl", "4e", 0.4559, 0.5268, 0.6663]], "relaxed_in": "r²SCAN+rVV10", "starting_structure": "a measured one from the Crystallography Open Database"}, "values": {"mean_charges_e": {"C": 0.33, "H": 0.32, "O": -1.23, "Cl": -0.23}, "charges_of_unlike_sites_e": {"C1": -0.01, "C2": 0.0, "C3": 0.6, "C4": 0.04, "C5": 0.04, "C6": 1.58, "C7": 0.04, "H1": 0.64, "H2": 0.1, "H3": 0.1, "H4": 0.11, "H5": 0.66, "O1": -1.2, "O2": -1.25, "O3": -1.23}, "mean_basin_volumes_Å3": {"C": 9.1, "H": 4.3, "O": 16.6, "Cl": 28.7}}, "ground_state": {"method": "r²SCAN+rVV10", "program": "our DFT code", "energy_above_hull_meV_per_atom": 192, "magnetic_order": "none"}, "run_times": {"this_property": ["Our DFT code, r²SCAN+rVV10 single point with Bader charges (64 atoms, 64 k-points): 70 s on 16 vCPUs (Intel Xeon)."]}}